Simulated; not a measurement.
{"film": "amorphous Hf₂Si₂O₅N₂", "guest": "La", "method": "Plane-wave PAW DFT in our DFT code, at Γ, in fixed periodic cells with one added atom of the guest. Many starts were proposed by a learned potential, and r²SCAN found every structure here, with a cutoff of 330 eV, coarse grids and a held total spin. Energies are single points at those structures, with a free spin and the program's search for lower electronic states, in r²SCAN, r²SCAN+rVV10 and PBEsol at 570 eV, and in HSE06 and DD-PBE0 at 510 eV. (The cutoffs are smooth, and the program's warnings quote their upper ends, 10% higher.) Another method may prefer another site, spin or path than r²SCAN's. DD-PBE0 is PBE0 with 1/ε∞ of exact exchange, here 0.27. A full shell with a wide gap was tested for a magnetic state only in r²SCAN. There is no spin–orbit coupling, and no thermal or zero-point term. A cell's highest filled and lowest empty Kohn–Sham levels are given where they lie at the guest, shifted for its images, which can put them outside the gap.", "cells": "The film is modelled by 6 periodic cells, with no surface, which were chosen from 12 for a low energy, a wide gap and few dangling bonds. First the learned potential PET-MAD-S 1.6 quenched them from the melt at a median rate of about 70 K/ps, with springs to keep hot anions from pairing. r²SCAN, in an earlier build of our DFT code, then aged each by keeping whichever of over 100 local disturbances lowered it, and r²SCAN+rVV10 relaxed it to zero stress. This record uses 2 of them.", "check_against_measurements": "We found no measured energy of solution or charge level to check these against. Ten ions' bonds in silica, two silicate glasses and As₂Se₃ were a mean of 3.7% from those in X-ray absorption, and mostly too long, which missed our mark of 3%. The measured ions have compensating charges nearby, which these lack, and six are in a glass of another composition.", "known_errors": "Cells scatter by a median 0.14 eV, and in 10 trials another seed's first search moved the stablest energy by a mean of 0.15 eV (each about 6% of a typical one), and at worst by 0.65 eV. In cells four times as large, 9 energies at charge +1 moved by a mean of 0.02 eV (about 1%), 16 at +2 by 0.10 eV (2%), and 10 at higher charges by 0.25 eV (5%), and at worst by 0.53 eV. About a tenth of charged sites have a potential that is centred away from the guest, and can be further off. VASP's r²SCAN, at the same structures, differed from 21 energies of solution by a mean of 0.04 eV (1.5%). A search twice as hard found a site over 0.1 eV lower for 16 of 81 charges, and ended that much higher for 3. Real films have rarer and deeper sites, and other defects, than a few small cells do, and their density may differ.", "film_alone": {"atoms_in_a_cell": {"Hf": 20, "N": 20, "O": 50, "Si": 20}, "density_g_per_cm3": 6.31, "r²SCAN_permittivity_at_Γ_as_a_median_of_three_cells": {"static": 11.9, "optical": 3.76}, "gap_at_Γ_eV": {"r²SCAN": 3.48, "r²SCAN+rVV10": 3.44, "PBEsol": 3.03, "HSE06": 4.38, "DD-PBE0": 5.3}}, "definitions": "An energy of solution is that of moving one atom from its own crystal (fcc La, relaxed in each semilocal method on a dense mesh), or from the vacuum, to the lowest site found in a cell. Any electrons go to or from the middle of that method's gap. A real contact sets another Fermi level, and each eV higher adds the charge × 1 eV, so a negative energy needn't mean that the metal dissolves. A charge is the whole cell's, and needn't be the guest's oxidation state. Its images are corrected by Kumagai and Oba's scheme. Charges from 0 to +3 were tried. A learned potential relaxed over 100 starts in a cell, in its voids and its bonds, and at each charge r²SCAN relaxed the lowest few and some others. The guest replaces no atom, so a slow reaction with the film could end lower. A charge has values only if r²SCAN leaves no loose electron, hole or spin in the film in at least half of the cells, though the film's own bonds may take up or give a pair of electrons. A level under 0 or over the gap lies in a band. Two of the film's atoms count as bonded up to 0.33 Å over their covalent radii's sum, unless both are Si, Ge, B or P and they share two or more N, O or C neighbours. A bond is listed as broken or made only if their distance also changes by over 0.5 Å, and a metal's contacts with metals, Si or Ge aren't listed.", "stablest_charge_at_mid-gap": {"r²SCAN": "+3", "r²SCAN+rVV10": "+3", "PBEsol": "+3", "HSE06": "+3", "DD-PBE0": "+3"}, "its_mean_energy_of_solution_eV": {"from_its_crystal": {"r²SCAN": -3.26, "r²SCAN+rVV10": -3.64, "PBEsol": -3.18}, "from_the_free_atom": {"r²SCAN": -7.19, "r²SCAN+rVV10": -7.85, "PBEsol": -7.93, "HSE06": -7.33, "DD-PBE0": -7.45}}, "references'_moments_μB": {"the_free_atom": {"r²SCAN": 3.0, "r²SCAN+rVV10": 3.0, "PBEsol": 1.0, "HSE06": 1.0, "DD-PBE0": 1.0}}, "mean_charge_levels_over_the_valence_edge_eV": {"r²SCAN": {"+3/+2": 2.43}, "r²SCAN+rVV10": {"+3/+2": 2.42}, "PBEsol": {"+3/+2": 2.29}, "HSE06": {"+3/+2": 3.1}, "DD-PBE0": {"+3/+2": 3.59}}, "methods_agree_on": {"the_stablest_charge": true, "the_sign_from_its_crystal": true, "the_sign_from_the_free_atom": true}, "by_charge": {"+2": {"mean_from_its_crystal_eV": {"r²SCAN": -2.57, "r²SCAN+rVV10": -2.93, "PBEsol": -2.41}, "mean_from_the_free_atom_eV": {"r²SCAN": -6.49, "r²SCAN+rVV10": -7.15, "PBEsol": -7.15, "HSE06": -6.42, "DD-PBE0": -6.51}, "r²SCAN_lowest_sites": {"cell 1": {"from_its_crystal_eV": -2.46, "charge_correction_in_that_eV": 0.69, "film's_bonds_changed": {"broken": {"Hf–O": 12, "Hf–N": 3}, "made": {"Hf–O": 8, "Hf–N": 5}}, "neighbours_Å": "O 2.36, O 2.36, O 2.40, O 2.46, O 2.50, O 2.81, O 3.08, O 3.23", "guest's_Bader_charge_e": 2.25, "cell's_moment_μB": 1.0, "atoms_within_3.6_Å_of_the_guest_xyz": "O -1.57 1.75 0.25; O 0.79 -0.71 -2.11; O 0.50 -0.12 2.35; O -1.97 -0.83 1.21; O 0.72 -2.30 0.69; O 1.05 2.36 1.11; O 0.09 1.83 -2.48; O -2.12 0.59 -2.36; Si 0.95 0.54 -3.13; Hf -0.51 3.49 0.16"}, "cell 2": {"from_its_crystal_eV": -2.68, "charge_correction_in_that_eV": 0.81, "film's_bonds_changed": "none", "neighbours_Å": "O 2.51, N 2.64, O 2.68, N 2.69, O 2.73, O 2.74, N 2.98", "guest's_Bader_charge_e": 1.84, "cell's_moment_μB": 1.0, "guest's_Hirshfeld_moment_μB": 0.43, "highest_filled_level": {"over_the_film's_valence_edge_eV": 1.88, "share_on_the_guest": 0.38}, "atoms_within_3.6_Å_of_the_guest_xyz": "O -0.54 2.42 -0.39; N -1.32 -1.20 1.94; O -1.56 1.50 1.58; N 1.30 1.64 1.69; O 1.42 -0.54 -2.27; O 2.72 0.29 0.09; N 1.65 -1.64 1.86; Si 0.14 -1.44 2.81; O 0.62 1.92 -2.59; Si 2.95 -1.17 0.86; Hf -2.62 1.96 -0.34; Si 2.69 1.80 0.75; Hf -0.29 3.09 1.62; N 2.79 -2.16 -0.54"}}}, "+3": {"mean_from_its_crystal_eV": {"r²SCAN": -3.26, "r²SCAN+rVV10": -3.64, "PBEsol": -3.18}, "mean_from_the_free_atom_eV": {"r²SCAN": -7.19, "r²SCAN+rVV10": -7.85, "PBEsol": -7.93, "HSE06": -7.33, "DD-PBE0": -7.45}, "r²SCAN_lowest_sites": {"cell 1": {"from_its_crystal_eV": -3.06, "charge_correction_in_that_eV": 1.33, "film's_bonds_changed": {"broken": {"Hf–O": 12, "Hf–N": 2}, "made": {"Hf–O": 8, "Hf–N": 5}}, "neighbours_Å": "O 2.36, O 2.37, O 2.38, O 2.46, O 2.51, O 2.80, O 3.10, O 3.23", "guest's_Bader_charge_e": 2.26, "cell's_moment_μB": 0, "atoms_within_3.6_Å_of_the_guest_xyz": "O -1.58 1.74 0.24; O 0.83 -0.70 -2.11; O 0.49 -0.15 2.32; O -1.98 -0.85 1.19; O 0.74 -2.32 0.63; O 1.03 2.35 1.11; O 0.07 1.82 -2.51; O -2.14 0.60 -2.35; Si 0.93 0.54 -3.16; Hf -0.52 3.47 0.17; Hf 0.78 1.74 3.04"}, "cell 2": {"from_its_crystal_eV": -3.46, "charge_correction_in_that_eV": 1.34, "film's_bonds_changed": {"broken": {"Hf–O": 2}, "made": {"Hf–O": 3}}, "neighbours_Å": "O 2.23, O 2.36, O 2.44, O 2.57, O 2.59, N 2.91", "guest's_Bader_charge_e": 2.17, "cell's_moment_μB": 0, "atoms_within_3.6_Å_of_the_guest_xyz": "O 1.87 1.10 -0.54; O -0.64 1.21 1.91; O -0.41 2.38 -0.30; O 1.86 -0.98 1.48; O -2.23 0.78 -1.05; N -0.93 -0.78 -2.64; Si -1.66 2.30 -1.30; O 2.47 -2.03 -1.04; Si -2.66 -0.53 -1.99; O -0.02 -3.13 -1.27; N -2.45 -2.03 -1.18; Hf 1.11 -2.80 1.68; Hf 3.07 -0.27 -1.61; Si -1.16 -2.49 -2.23"}}}}, "charges_with_no_value": {"0": "In r²SCAN an electron lies in the film, away from the guest, in most or all of the cells.", "+1": "In r²SCAN an electron lies in the film, away from the guest, in most or all of the cells."}, "doubts": ["Some of these results are doubtful; see the notes after them."], "notes_on_the_results": {"doubts": ["At charge +2 in cell 1, in r²SCAN, r²SCAN+rVV10, PBEsol and HSE06, an electron lies in the film, away from the guest.", "At charge +2 in cell 1, in DD-PBE0, much of the spin lies in the film, away from the guest."]}, "run_times": ["the guest's starting places, by geometry alone, 2 runs: 9 to 11 s each on 4 vCPUs (AMD EPYC 9755).", "relaxations with a learned potential, and not DFT, 16 runs (111 atoms): 6 to 39 s each on one shared H100.", "relaxations at each charge, in r²SCAN at the searches' cutoff, in our DFT code, 2 runs (111 atoms): 52 to 94 s each on one H100.", "single points in r²SCAN, then r²SCAN+rVV10, then PBEsol, with the search for lower states, in our DFT code, 6 runs (110 to 111 atoms): 100 to 521 s each on 8 vCPUs (AMD EPYC, AMD EPYC 9755).", "single points in HSE06, then DD-PBE0, with the search for lower states, in our DFT code, 2 runs (110 atoms): 17 to 23 s each on one H200.", "relaxations at each charge, in r²SCAN at the searches' cutoff, in our DFT code (111 atoms): 223 s on 4 vCPUs (AMD EPYC 9755).", "single points in HSE06, then DD-PBE0, with the search for lower states, in our DFT code, 4 runs (111 atoms): 23 to 37 s each on one H100.", "relaxations of the film with the guest taken out, in r²SCAN at the searches' cutoff, in our DFT code, 2 runs (110 atoms): 147 to 345 s each on 4 vCPUs (AMD EPYC 9755).", "single points in r²SCAN, with the search for lower states, in our DFT code (110 atoms): 220 s on 8 vCPUs (AMD EPYC 9755).", "the free atom in r²SCAN, in our DFT code (1 atoms): 119 s on 8 vCPUs (AMD EPYC).", "the free atom in r²SCAN+rVV10, in our DFT code (1 atoms): 150 s on 8 vCPUs (AMD EPYC).", "the free atom in PBEsol, in our DFT code (1 atoms): 238 s on 8 vCPUs (AMD EPYC).", "the free atom in HSE06, in our DFT code (1 atoms): 66 s on 8 vCPUs (AMD EPYC).", "the free atom in DD-PBE0, in our DFT code (1 atoms): 234 s on 8 vCPUs (Intel Xeon).", "the guest's own crystal, relaxed in r²SCAN, in our DFT code (1 atoms): 37 s on 8 vCPUs (AMD EPYC).", "the guest's own crystal, relaxed in r²SCAN+rVV10, in our DFT code (1 atoms): 22 s on 8 vCPUs (AMD EPYC).", "the guest's own crystal, relaxed in PBEsol, in our DFT code (1 atoms): 11 s on 8 vCPUs (AMD EPYC)."]}